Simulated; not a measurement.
{"formula": "BaDy2Se4", "space_group": "Pnma", "property": "effective masses", "method": {"name": "r²SCAN+rVV10 without spin–orbit coupling or phonons, as the bare bands' conductivity masses, averaged over each edge's carriers at 300 K", "program": "Our DFT code and BoltzTraP2 26.3.1", "known_error": "We have no test with 4f electrons in the core, and in our tests against HSE06 with spin–orbit coupling, r²SCAN's mean masses were 8% off for the electrons of 12 semiconductors and 13% off for the holes of nine, which were mostly too light."}, "notes": ["A carrier's mass is the harmonic mean over directions.", "The distance to the next band is the least at one k-point, among the states within 0.1 eV of the edge.", "Real 4f levels, which are left out, can lie within the gap, and then take the place of a band edge.", "The remaining notes are on the crystal's structure and ground state.", "Dy is calculated as trivalent, with its 4f electrons held in the core, so their moment and levels are left out. Its PAW file is pslibrary's, regenerated with an added f projector that was set by agreement with VASP.", "The gap in r²SCAN+rVV10 is typically 20 to 30% too narrow, by our tests."], "values": {"electron_mass_mₑ": 0.47, "electron_masses_by_direction_mₑ": {"along b": 0.27, "along c": 0.6, "along a": 1.0}, "electron_density_of_states_mass_mₑ": 0.54, "effective_density_of_conduction_states_at_300_K_per_cm3": 9.9e+18, "conduction_bottom_at": "Γ", "distance_to_the_next_conduction_band_eV": 0.25, "hole_mass_mₑ": 0.73, "hole_masses_by_direction_mₑ": {"along a": 0.35, "along c": 1.4, "along b": 2.0}, "hole_density_of_states_mass_mₑ": 1.1, "effective_density_of_valence_states_at_300_K_per_cm3": 3e+19, "valence_top_at": "Γ", "distance_to_the_next_valence_band_eV": 0.03}, "structure": {"cell": {"a": 12.709, "b": 4.171, "c": 15.066}, "sites": [["Ba", "4c", 0.2408, 0.25, 0.1645], ["Dy", "4c", 0.065, 0.25, 0.3916], ["Dy", "4c", 0.0793, 0.25, 0.9002], ["Se", "4c", 0.0851, 0.25, 0.5774], ["Se", "4c", 0.2934, 0.25, 0.837], ["Se", "4c", 0.3735, 0.25, 0.5251], ["Se", "4c", 0.4762, 0.25, 0.2831]], "relaxed_in": "r²SCAN+rVV10", "starting_structure": "a calculated one from the Materials Project"}, "ground_state": {"method": "r²SCAN+rVV10", "program": "our DFT code", "energy_above_hull_meV_per_atom": 0, "magnetic_order_without_4f_moments": "none"}, "run_times": {"this_property": ["Our DFT code, r²SCAN+rVV10 single point with band energies, 6 runs (28 atoms, 12 k-points): from 21 s (bands at 24 k-points) to 2.9 min (bands at 320 k-points) on 16 vCPUs (AMD EPYC), summing to 10 min.", "Our DFT code, r²SCAN+rVV10 single point with band energies (28 atoms, 12 k-points, bands at 1 k-point): 30 s on 4 vCPUs (AMD EPYC).", "BoltzTraP2, band interpolation and Boltzmann transport (28 atoms, 9 bands, 521 irreducible k-points): 12 s on 4 vCPUs (AMD EPYC).", "Together these used 2.7 vCPU-hours."]}}